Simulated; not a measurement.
{"series": "On amorphous AlOF, a compound of Si hands one Cl to one Al atom, and leaves with one of the surface's halogen atoms", "what_changes": "the ligands that stay", "about": "These values are gathered from the members' own records, and the series may have further members that aren't given here. A pair of members is compared in the methods that have both. The methods disagree on it if two put it in opposite orders, each by more than any stated margin, and it's otherwise too close to tell if one is within that margin. Signs are counted likewise. A percentage is null where the mean size is within the margin. Agreement between methods doesn't show that they're right.", "quantities": [{"quantity": "the barrier from the lowest earlier minimum on the surface to the saddle, in eV", "methods_and_checks": ["A model of a step in thermal atomic layer etching. Materials and reagents are varied systematically, so this pair needn't be a known or workable etch. A star marks what is bound to the surface. Each gas is the one written molecule, though some would condense or form dimers, as those of Al and Ga do strongly. Plane-wave PAW DFT on slabs in the DFT code, with no zero-point terms. A learned potential proposed the structures, r²SCAN+rVV10 converged them, and any other method is a single point on those. This sort missed our check against the temperatures at which chlorosilanes begin to exchange Cl for F on fluoride powders, which tests only an order. Over 14 cases, the path's highest point over the free reagent in r²SCAN+rVV10 put 16 of 22 like pairs (73%) in the measured order, where the mark was 75% and chance gives 50%. No other reagent or sort of surface was tested. Si(CH₃)₄, which doesn't react, lay above SiCl₄ on 5 of the 5 fluorides that have both values, where the mark was 5 of 6. No single step's measured barrier was found. RPBE has no dispersion term, so can put a state that dispersion binds, as it does a large adsorbed molecule, far too high. The methods' agreement is therefore also counted without it. A search with twice the effort and another seed led DFT to a highest saddle or a product over 0.1 eV lower in 8 of 28 repeated cases (by up to 1.19 eV), and to another sort of outcome in 3. On bare oxides alone, it found a lower one in 4 of 7. "], "members": [{"member": "SiCl(CH₃)₃", "note": "F* + SiCl(CH₃)₃ → Cl* + SiF(CH₃)₃. Si goes to a bridging F of the same Al atom. No path was converged up to one of its minima, so a higher saddle may lie there. Its starting surface lies 0.2 eV above its lowest form. Its own record lists a doubt. It counts from the gas bound at another site.", "r²SCAN+rVV10": 1.49, "HSE06-D3(BJ)": 1.49, "rev-vdW-DF2": 1.52, "RPBE": 2.13, "ωB97M-V": 1.41}, {"member": "SiCl₂(CH₃)₂", "note": "F* + SiCl₂(CH₃)₂ → Cl* + SiFCl(CH₃)₂. Si goes to a bridging F of the same Al atom. No path was converged up to one of its minima, so a higher saddle may lie there. Its starting surface lies 0.2 eV above its lowest form. Its own record lists a doubt. It counts from the gas bound at another site.", "r²SCAN+rVV10": 1.26, "HSE06-D3(BJ)": 1.32, "rev-vdW-DF2": 1.22, "RPBE": 1.62, "ωB97M-V": 1.19}, {"member": "SiCl₃(CH₃)", "note": "F* + SiCl₃(CH₃) → Cl* + SiFCl₂(CH₃). Si goes to a bridging F of the same Al atom. Its starting surface lies 0.2 eV above its lowest form. Its own record lists a doubt. It counts from the gas bound at another site.", "r²SCAN+rVV10": 1.11, "HSE06-D3(BJ)": 1.18, "rev-vdW-DF2": 1.1, "RPBE": 1.51, "ωB97M-V": 1.04}, {"member": "SiCl₄", "note": "No reliable value was found."}, {"member": "SiHCl(CH₃)₂", "note": "No reliable value was found."}], "agreement": {"margin": 0.03, "all methods but RPBE": {"on_each_member's_sign": {"agree": 3, "disagree": 0}, "on_each_pair's_order": {"agree": 3, "disagree": 0}}, "all methods": {"on_each_member's_sign": {"agree": 3, "disagree": 0}, "on_each_pair's_order": {"agree": 3, "disagree": 0}}, "HSE06-D3(BJ) against r²SCAN+rVV10": {"on_each_member's_sign": {"agree": 3, "disagree": 0}, "on_each_pair's_order": {"agree": 3, "disagree": 0}, "mean_difference": 0.0433, "mean_absolute_difference_as_percent_of_the_mean_size": 3.4, "mean_absolute_difference_in_changes_between_members_as_percent_of_their_mean_size": 18.4}, "rev-vdW-DF2 against r²SCAN+rVV10": {"on_each_member's_sign": {"agree": 3, "disagree": 0}, "on_each_pair's_order": {"agree": 3, "disagree": 0}, "mean_difference": -0.00667, "mean_absolute_difference_as_percent_of_the_mean_size": 2.1, "mean_absolute_difference_in_changes_between_members_as_percent_of_their_mean_size": 18.4}, "ωB97M-V against r²SCAN+rVV10": {"on_each_member's_sign": {"agree": 3, "disagree": 0}, "on_each_pair's_order": {"agree": 3, "disagree": 0}, "mean_difference": -0.0733, "mean_absolute_difference_as_percent_of_the_mean_size": 5.7, "mean_absolute_difference_in_changes_between_members_as_percent_of_their_mean_size": 2.6}, "RPBE against r²SCAN+rVV10": {"on_each_member's_sign": {"agree": 3, "disagree": 0}, "on_each_pair's_order": {"agree": 3, "disagree": 0}, "mean_difference": 0.467, "mean_absolute_difference_as_percent_of_the_mean_size": 36.3, "mean_absolute_difference_in_changes_between_members_as_percent_of_their_mean_size": 73.7}}}, {"quantity": "the largest rise on the whole way from the reactants to the products, any desorption included, in eV", "methods_and_checks": ["A model of a step in thermal atomic layer etching. Materials and reagents are varied systematically, so this pair needn't be a known or workable etch. A star marks what is bound to the surface. Each gas is the one written molecule, though some would condense or form dimers, as those of Al and Ga do strongly. Plane-wave PAW DFT on slabs in the DFT code, with no zero-point terms. A learned potential proposed the structures, r²SCAN+rVV10 converged them, and any other method is a single point on those. This sort missed our check against the temperatures at which chlorosilanes begin to exchange Cl for F on fluoride powders, which tests only an order. Over 14 cases, the path's highest point over the free reagent in r²SCAN+rVV10 put 16 of 22 like pairs (73%) in the measured order, where the mark was 75% and chance gives 50%. No other reagent or sort of surface was tested. Si(CH₃)₄, which doesn't react, lay above SiCl₄ on 5 of the 5 fluorides that have both values, where the mark was 5 of 6. No single step's measured barrier was found. RPBE has no dispersion term, so can put a state that dispersion binds, as it does a large adsorbed molecule, far too high. The methods' agreement is therefore also counted without it. A search with twice the effort and another seed led DFT to a highest saddle or a product over 0.1 eV lower in 8 of 28 repeated cases (by up to 1.19 eV), and to another sort of outcome in 3. On bare oxides alone, it found a lower one in 4 of 7. "], "members": [{"member": "SiCl(CH₃)₃", "note": "F* + SiCl(CH₃)₃ → Cl* + SiF(CH₃)₃. Si goes to a bridging F of the same Al atom. No path was converged up to one of its minima, so a higher saddle may lie there. Its starting surface lies 0.2 eV above its lowest form. Its own record lists a doubt. It counts from the gas bound at another site.", "r²SCAN+rVV10": 1.49, "HSE06-D3(BJ)": 1.49, "rev-vdW-DF2": 1.52, "RPBE": 2.13, "ωB97M-V": 1.41}, {"member": "SiCl₂(CH₃)₂", "note": "F* + SiCl₂(CH₃)₂ → Cl* + SiFCl(CH₃)₂. Si goes to a bridging F of the same Al atom. No path was converged up to one of its minima, so a higher saddle may lie there. Its starting surface lies 0.2 eV above its lowest form. Its own record lists a doubt. It counts from the gas bound at another site.", "r²SCAN+rVV10": 1.26, "HSE06-D3(BJ)": 1.32, "rev-vdW-DF2": 1.22, "RPBE": 1.74, "ωB97M-V": 1.19}, {"member": "SiCl₃(CH₃)", "note": "F* + SiCl₃(CH₃) → Cl* + SiFCl₂(CH₃). Si goes to a bridging F of the same Al atom. Its starting surface lies 0.2 eV above its lowest form. Its own record lists a doubt. It counts from the gas bound at another site.", "r²SCAN+rVV10": 1.11, "HSE06-D3(BJ)": 1.18, "rev-vdW-DF2": 1.1, "RPBE": 1.74, "ωB97M-V": 1.04}, {"member": "SiCl₄", "note": "No reliable value was found."}, {"member": "SiHCl(CH₃)₂", "note": "F* + SiHCl(CH₃)₂ → Cl* + SiHF(CH₃)₂. Si goes to a bridging F of the same Al atom. Its starting surface lies 0.2 eV above its lowest form. In r²SCAN+rVV10 it is the leaving molecule's desorption (with any later settling of the surface), after the exchange, from the most strongly bound state that a separate search found, into which no path was calculated. Along the path alone it's 1.19 eV. Its own record lists a doubt.", "r²SCAN+rVV10": 1.39, "HSE06-D3(BJ)": 1.33, "rev-vdW-DF2": 1.31, "RPBE": 1.58, "ωB97M-V": 1.4}], "agreement": {"margin": 0.03, "all methods but RPBE": {"on_each_member's_sign": {"agree": 4, "disagree": 0}, "on_each_pair's_order": {"agree": 4, "disagree": 0, "too_close_to_tell": 2}}, "all methods": {"on_each_member's_sign": {"agree": 4, "disagree": 0}, "on_each_pair's_order": {"agree": 2, "disagree": 2, "too_close_to_tell": 2}}, "HSE06-D3(BJ) against r²SCAN+rVV10": {"on_each_member's_sign": {"agree": 4, "disagree": 0}, "on_each_pair's_order": {"agree": 5, "disagree": 0, "too_close_to_tell": 1}, "mean_difference": 0.0175, "mean_absolute_difference_as_percent_of_the_mean_size": 3.6, "mean_absolute_difference_in_changes_between_members_as_percent_of_their_mean_size": 35.4}, "rev-vdW-DF2 against r²SCAN+rVV10": {"on_each_member's_sign": {"agree": 4, "disagree": 0}, "on_each_pair's_order": {"agree": 6, "disagree": 0}, "mean_difference": -0.025, "mean_absolute_difference_as_percent_of_the_mean_size": 3.0, "mean_absolute_difference_in_changes_between_members_as_percent_of_their_mean_size": 28.3}, "ωB97M-V against r²SCAN+rVV10": {"on_each_member's_sign": {"agree": 4, "disagree": 0}, "on_each_pair's_order": {"agree": 5, "disagree": 0, "too_close_to_tell": 1}, "mean_difference": -0.0525, "mean_absolute_difference_as_percent_of_the_mean_size": 4.4, "mean_absolute_difference_in_changes_between_members_as_percent_of_their_mean_size": 21.3}, "RPBE against r²SCAN+rVV10": {"on_each_member's_sign": {"agree": 4, "disagree": 0}, "on_each_pair's_order": {"agree": 3, "disagree": 2, "too_close_to_tell": 1}, "mean_difference": 0.485, "mean_absolute_difference_as_percent_of_the_mean_size": 37.0, "mean_absolute_difference_in_changes_between_members_as_percent_of_their_mean_size": 118.1}}}, {"quantity": "the saddle's energy from the gas, in eV", "methods_and_checks": ["A model of a step in thermal atomic layer etching. Materials and reagents are varied systematically, so this pair needn't be a known or workable etch. A star marks what is bound to the surface. Each gas is the one written molecule, though some would condense or form dimers, as those of Al and Ga do strongly. Plane-wave PAW DFT on slabs in the DFT code, with no zero-point terms. A learned potential proposed the structures, r²SCAN+rVV10 converged them, and any other method is a single point on those. This sort missed our check against the temperatures at which chlorosilanes begin to exchange Cl for F on fluoride powders, which tests only an order. Over 14 cases, the path's highest point over the free reagent in r²SCAN+rVV10 put 16 of 22 like pairs (73%) in the measured order, where the mark was 75% and chance gives 50%. No other reagent or sort of surface was tested. Si(CH₃)₄, which doesn't react, lay above SiCl₄ on 5 of the 5 fluorides that have both values, where the mark was 5 of 6. No single step's measured barrier was found. RPBE has no dispersion term, so can put a state that dispersion binds, as it does a large adsorbed molecule, far too high. The methods' agreement is therefore also counted without it. A search with twice the effort and another seed led DFT to a highest saddle or a product over 0.1 eV lower in 8 of 28 repeated cases (by up to 1.19 eV), and to another sort of outcome in 3. On bare oxides alone, it found a lower one in 4 of 7. "], "members": [{"member": "SiCl(CH₃)₃", "note": "F* + SiCl(CH₃)₃ → Cl* + SiF(CH₃)₃. Si goes to a bridging F of the same Al atom. No path was converged up to one of its minima, so a higher saddle may lie there. Its starting surface lies 0.2 eV above its lowest form. Its own record lists a doubt.", "r²SCAN+rVV10": 0.42, "HSE06-D3(BJ)": 0.43, "rev-vdW-DF2": 0.49, "RPBE": 1.7, "ωB97M-V": 0.34}, {"member": "SiCl₂(CH₃)₂", "note": "F* + SiCl₂(CH₃)₂ → Cl* + SiFCl(CH₃)₂. Si goes to a bridging F of the same Al atom. No path was converged up to one of its minima, so a higher saddle may lie there. Its starting surface lies 0.2 eV above its lowest form. Its own record lists a doubt.", "r²SCAN+rVV10": 0.44, "HSE06-D3(BJ)": 0.42, "rev-vdW-DF2": 0.52, "RPBE": 1.74, "ωB97M-V": 0.37}, {"member": "SiCl₃(CH₃)", "note": "F* + SiCl₃(CH₃) → Cl* + SiFCl₂(CH₃). Si goes to a bridging F of the same Al atom. Its starting surface lies 0.2 eV above its lowest form. Its own record lists a doubt.", "r²SCAN+rVV10": 0.43, "HSE06-D3(BJ)": 0.41, "rev-vdW-DF2": 0.54, "RPBE": 1.74, "ωB97M-V": 0.36}, {"member": "SiCl₄", "note": "F* + SiCl₄ → Cl* + SiFCl₃. Si goes to a bridging F of the same Al atom. Its starting surface lies 0.2 eV above its lowest form. Its own record lists a doubt.", "r²SCAN+rVV10": 0.44, "HSE06-D3(BJ)": 0.4, "rev-vdW-DF2": 0.58, "RPBE": 1.88, "ωB97M-V": 0.37}, {"member": "SiHCl(CH₃)₂", "note": "F* + SiHCl(CH₃)₂ → Cl* + SiHF(CH₃)₂. Si goes to a bridging F of the same Al atom. Its starting surface lies 0.2 eV above its lowest form. Its own record lists a doubt.", "r²SCAN+rVV10": 0.38, "HSE06-D3(BJ)": 0.37, "rev-vdW-DF2": 0.46, "RPBE": 1.55, "ωB97M-V": 0.3}], "agreement": {"margin": 0.03, "all methods but RPBE": {"on_each_member's_sign": {"agree": 5, "disagree": 0}, "on_each_pair's_order": {"agree": 2, "disagree": 0, "too_close_to_tell": 8}}, "all methods": {"on_each_member's_sign": {"agree": 5, "disagree": 0}, "on_each_pair's_order": {"agree": 2, "disagree": 0, "too_close_to_tell": 8}}, "HSE06-D3(BJ) against r²SCAN+rVV10": {"on_each_member's_sign": {"agree": 5, "disagree": 0}, "on_each_pair's_order": {"agree": 3, "disagree": 0, "too_close_to_tell": 7}, "mean_difference": -0.016, "mean_absolute_difference_as_percent_of_the_mean_size": 4.7, "mean_absolute_difference_in_changes_between_members_as_percent_of_their_mean_size": null}, "rev-vdW-DF2 against r²SCAN+rVV10": {"on_each_member's_sign": {"agree": 5, "disagree": 0}, "on_each_pair's_order": {"agree": 3, "disagree": 0, "too_close_to_tell": 7}, "mean_difference": 0.096, "mean_absolute_difference_as_percent_of_the_mean_size": 22.7, "mean_absolute_difference_in_changes_between_members_as_percent_of_their_mean_size": null}, "ωB97M-V against r²SCAN+rVV10": {"on_each_member's_sign": {"agree": 5, "disagree": 0}, "on_each_pair's_order": {"agree": 4, "disagree": 0, "too_close_to_tell": 6}, "mean_difference": -0.074, "mean_absolute_difference_as_percent_of_the_mean_size": 17.5, "mean_absolute_difference_in_changes_between_members_as_percent_of_their_mean_size": null}, "RPBE against r²SCAN+rVV10": {"on_each_member's_sign": {"agree": 5, "disagree": 0}, "on_each_pair's_order": {"agree": 4, "disagree": 0, "too_close_to_tell": 6}, "mean_difference": 1.3, "mean_absolute_difference_as_percent_of_the_mean_size": 308.1, "mean_absolute_difference_in_changes_between_members_as_percent_of_their_mean_size": null}}}, {"quantity": "the adsorption energy, in eV", "methods_and_checks": ["A model of a step in thermal atomic layer etching. Materials and reagents are varied systematically, so this pair needn't be a known or workable etch. A star marks what is bound to the surface. Each gas is the one written molecule, though some would condense or form dimers, as those of Al and Ga do strongly. Plane-wave PAW DFT on slabs in the DFT code, with no zero-point terms. A learned potential proposed the structures, r²SCAN+rVV10 converged them, and any other method is a single point on those. This sort missed our check against the temperatures at which chlorosilanes begin to exchange Cl for F on fluoride powders, which tests only an order. Over 14 cases, the path's highest point over the free reagent in r²SCAN+rVV10 put 16 of 22 like pairs (73%) in the measured order, where the mark was 75% and chance gives 50%. No other reagent or sort of surface was tested. Si(CH₃)₄, which doesn't react, lay above SiCl₄ on 5 of the 5 fluorides that have both values, where the mark was 5 of 6. No single step's measured barrier was found. RPBE has no dispersion term, so can put a state that dispersion binds, as it does a large adsorbed molecule, far too high. The methods' agreement is therefore also counted without it. A search with twice the effort and another seed led DFT to a highest saddle or a product over 0.1 eV lower in 8 of 28 repeated cases (by up to 1.19 eV), and to another sort of outcome in 3. On bare oxides alone, it found a lower one in 4 of 7. "], "members": [{"member": "SiCl(CH₃)₃", "note": "F* + SiCl(CH₃)₃ → Cl* + SiF(CH₃)₃. Its starting surface lies 0.2 eV above its lowest form. Its own record lists a doubt.", "r²SCAN+rVV10": -1.06, "HSE06-D3(BJ)": -1.06, "rev-vdW-DF2": -1.03, "RPBE": -0.44, "ωB97M-V": -1.06}, {"member": "SiCl₂(CH₃)₂", "note": "F* + SiCl₂(CH₃)₂ → Cl* + SiFCl(CH₃)₂. Its starting surface lies 0.2 eV above its lowest form. Its own record lists a doubt.", "r²SCAN+rVV10": -0.82, "HSE06-D3(BJ)": -0.9, "rev-vdW-DF2": -0.7, "RPBE": 0.12, "ωB97M-V": -0.82}, {"member": "SiCl₃(CH₃)", "note": "F* + SiCl₃(CH₃) → Cl* + SiFCl₂(CH₃). Its starting surface lies 0.2 eV above its lowest form. Its own record lists a doubt.", "r²SCAN+rVV10": -0.68, "HSE06-D3(BJ)": -0.77, "rev-vdW-DF2": -0.56, "RPBE": 0.24, "ωB97M-V": -0.68}, {"member": "SiCl₄", "note": "No reliable value was found."}, {"member": "SiHCl(CH₃)₂", "note": "No reliable value was found."}], "agreement": {"margin": 0.03, "all methods but RPBE": {"on_each_member's_sign": {"agree": 3, "disagree": 0}, "on_each_pair's_order": {"agree": 3, "disagree": 0}}, "all methods": {"on_each_member's_sign": {"agree": 1, "disagree": 2}, "on_each_pair's_order": {"agree": 3, "disagree": 0}}, "HSE06-D3(BJ) against r²SCAN+rVV10": {"on_each_member's_sign": {"agree": 3, "disagree": 0}, "on_each_pair's_order": {"agree": 3, "disagree": 0}, "mean_difference": -0.0567, "mean_absolute_difference_as_percent_of_the_mean_size": 6.6, "mean_absolute_difference_in_changes_between_members_as_percent_of_their_mean_size": 23.7}, "rev-vdW-DF2 against r²SCAN+rVV10": {"on_each_member's_sign": {"agree": 3, "disagree": 0}, "on_each_pair's_order": {"agree": 3, "disagree": 0}, "mean_difference": 0.09, "mean_absolute_difference_as_percent_of_the_mean_size": 10.5, "mean_absolute_difference_in_changes_between_members_as_percent_of_their_mean_size": 23.7}, "ωB97M-V against r²SCAN+rVV10": {"on_each_member's_sign": {"agree": 3, "disagree": 0}, "on_each_pair's_order": {"agree": 3, "disagree": 0}, "mean_difference": 0.0, "mean_absolute_difference_as_percent_of_the_mean_size": 0.0, "mean_absolute_difference_in_changes_between_members_as_percent_of_their_mean_size": 0.0}, "RPBE against r²SCAN+rVV10": {"on_each_member's_sign": {"agree": 1, "disagree": 2}, "on_each_pair's_order": {"agree": 3, "disagree": 0}, "mean_difference": 0.827, "mean_absolute_difference_as_percent_of_the_mean_size": 96.9, "mean_absolute_difference_in_changes_between_members_as_percent_of_their_mean_size": 84.2}}}, {"quantity": "the reaction energy, in eV", "methods_and_checks": ["A model of a step in thermal atomic layer etching. Materials and reagents are varied systematically, so this pair needn't be a known or workable etch. A star marks what is bound to the surface. Each gas is the one written molecule, though some would condense or form dimers, as those of Al and Ga do strongly. Plane-wave PAW DFT on slabs in the DFT code, with no zero-point terms. A learned potential proposed the structures, r²SCAN+rVV10 converged them, and any other method is a single point on those. This sort missed our check against the temperatures at which chlorosilanes begin to exchange Cl for F on fluoride powders, which tests only an order. Over 14 cases, the path's highest point over the free reagent in r²SCAN+rVV10 put 16 of 22 like pairs (73%) in the measured order, where the mark was 75% and chance gives 50%. No other reagent or sort of surface was tested. Si(CH₃)₄, which doesn't react, lay above SiCl₄ on 5 of the 5 fluorides that have both values, where the mark was 5 of 6. No single step's measured barrier was found. RPBE has no dispersion term, so can put a state that dispersion binds, as it does a large adsorbed molecule, far too high. The methods' agreement is therefore also counted without it. A search with twice the effort and another seed led DFT to a highest saddle or a product over 0.1 eV lower in 8 of 28 repeated cases (by up to 1.19 eV), and to another sort of outcome in 3. On bare oxides alone, it found a lower one in 4 of 7. "], "members": [{"member": "SiCl(CH₃)₃", "note": "F* + SiCl(CH₃)₃ → Cl* + SiF(CH₃)₃. The surfaces before and after are each in the lowest form that was found with the ligand on that atom, and not the path's own. In that form, 1 of the surface's own O has changed site. That state's energy includes this, on which the methods can differ much. Any moves count from a rebuilt surface, 0.21 eV below the prepared one in r²SCAN+rVV10, in which the Al atom has 4 F and 2 O as neighbours. An O and an F have also traded sites about 5 Å from that atom, which gives 0.05 eV of that gain. Its own record lists a doubt.", "r²SCAN+rVV10": -0.11, "rev-vdW-DF2": -0.03, "RPBE": 0.05, "HSE06-D3(BJ)": -0.12, "ωB97M-V": -0.11}, {"member": "SiCl₂(CH₃)₂", "note": "F* + SiCl₂(CH₃)₂ → Cl* + SiFCl(CH₃)₂. The surfaces before and after are each in the lowest form that was found with the ligand on that atom, and not the path's own. In that form, 1 of the surface's own O has changed site. That state's energy includes this, on which the methods can differ much. Any moves count from a rebuilt surface, 0.21 eV below the prepared one in r²SCAN+rVV10, in which the Al atom has 4 F and 2 O as neighbours. An O and an F have also traded sites about 5 Å from that atom, which gives 0.05 eV of that gain. Its own record lists a doubt.", "r²SCAN+rVV10": -0.19, "rev-vdW-DF2": -0.1, "RPBE": -0.01, "HSE06-D3(BJ)": -0.19, "ωB97M-V": -0.18}, {"member": "SiCl₃(CH₃)", "note": "F* + SiCl₃(CH₃) → Cl* + SiFCl₂(CH₃). The surfaces before and after are each in the lowest form that was found with the ligand on that atom, and not the path's own. In that form, 1 of the surface's own O has changed site. That state's energy includes this, on which the methods can differ much. Any moves count from a rebuilt surface, 0.21 eV below the prepared one in r²SCAN+rVV10, in which the Al atom has 4 F and 2 O as neighbours. An O and an F have also traded sites about 5 Å from that atom, which gives 0.05 eV of that gain. Its own record lists a doubt.", "r²SCAN+rVV10": -0.24, "rev-vdW-DF2": -0.14, "RPBE": -0.05, "HSE06-D3(BJ)": -0.24, "ωB97M-V": -0.23}, {"member": "SiCl₄", "note": "F* + SiCl₄ → Cl* + SiFCl₃. The surfaces before and after are each in the lowest form that was found with the ligand on that atom, and not the path's own. In that form, 1 of the surface's own O has changed site. That state's energy includes this, on which the methods can differ much. Any moves count from a rebuilt surface, 0.21 eV below the prepared one in r²SCAN+rVV10, in which the Al atom has 4 F and 2 O as neighbours. An O and an F have also traded sites about 5 Å from that atom, which gives 0.05 eV of that gain. Its own record lists a doubt.", "r²SCAN+rVV10": -0.26, "rev-vdW-DF2": -0.15, "RPBE": -0.06, "HSE06-D3(BJ)": -0.26, "ωB97M-V": -0.25}, {"member": "SiHCl(CH₃)₂", "note": "F* + SiHCl(CH₃)₂ → Cl* + SiHF(CH₃)₂. The surfaces before and after are each in the lowest form that was found with the ligand on that atom, and not the path's own. In that form, 1 of the surface's own O has changed site. That state's energy includes this, on which the methods can differ much. Any moves count from a rebuilt surface, 0.21 eV below the prepared one in r²SCAN+rVV10, in which the Al atom has 4 F and 2 O as neighbours. An O and an F have also traded sites about 5 Å from that atom, which gives 0.05 eV of that gain. Its own record lists a doubt.", "r²SCAN+rVV10": -0.11, "rev-vdW-DF2": -0.04, "RPBE": 0.07, "HSE06-D3(BJ)": -0.12, "ωB97M-V": -0.1}], "agreement": {"margin": 0.03, "all methods but RPBE": {"on_each_member's_sign": {"agree": 4, "disagree": 0, "too_close_to_tell": 1}, "on_each_pair's_order": {"agree": 8, "disagree": 0, "too_close_to_tell": 2}}, "all methods": {"on_each_member's_sign": {"agree": 2, "disagree": 2, "too_close_to_tell": 1}, "on_each_pair's_order": {"agree": 8, "disagree": 0, "too_close_to_tell": 2}}, "rev-vdW-DF2 against r²SCAN+rVV10": {"on_each_member's_sign": {"agree": 4, "disagree": 0, "too_close_to_tell": 1}, "on_each_pair's_order": {"agree": 8, "disagree": 0, "too_close_to_tell": 2}, "mean_difference": 0.09, "mean_absolute_difference_as_percent_of_the_mean_size": 49.5, "mean_absolute_difference_in_changes_between_members_as_percent_of_their_mean_size": 23.3}, "HSE06-D3(BJ) against r²SCAN+rVV10": {"on_each_member's_sign": {"agree": 5, "disagree": 0}, "on_each_pair's_order": {"agree": 8, "disagree": 0, "too_close_to_tell": 2}, "mean_difference": -0.004, "mean_absolute_difference_as_percent_of_the_mean_size": 2.2, "mean_absolute_difference_in_changes_between_members_as_percent_of_their_mean_size": 7.0}, "ωB97M-V against r²SCAN+rVV10": {"on_each_member's_sign": {"agree": 5, "disagree": 0}, "on_each_pair's_order": {"agree": 8, "disagree": 0, "too_close_to_tell": 2}, "mean_difference": 0.008, "mean_absolute_difference_as_percent_of_the_mean_size": 4.4, "mean_absolute_difference_in_changes_between_members_as_percent_of_their_mean_size": 4.7}, "RPBE against r²SCAN+rVV10": {"on_each_member's_sign": {"agree": 2, "disagree": 2, "too_close_to_tell": 1}, "on_each_pair's_order": {"agree": 8, "disagree": 0, "too_close_to_tell": 2}, "mean_difference": 0.182, "mean_absolute_difference_as_percent_of_the_mean_size": 100.0, "mean_absolute_difference_in_changes_between_members_as_percent_of_their_mean_size": 20.9}}}]}